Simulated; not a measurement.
{"formula": "ZnV2O6", "space_group": "C2/m", "property": "elastic stiffness", "method": {"name": "r²SCAN, from the stresses under strains of about 1% with the atoms relaxed, at 0 K", "program": "dft", "known_error": "In our tests of r²SCAN on semiconductors and insulators without moments, the bulk modulus was typically 6% from the measured one (167 crystals), and the shear modulus 4%, mostly too high (57)."}, "notes": ["The constants are the independent ones, in Voigt's notation, with x along a and y in the plane of a and b.", "The first three moduli are a polycrystal's, as Hill's means of Reuss's and Voigt's bounds, and they give the sound speeds and the Debye temperature. The hydrostatic bulk modulus is a single crystal's, in the limit of zero pressure. The minimum conductivity is Cahill's estimate of what vibrations alone would carry in the same solid fully disordered, at high temperature, and isn't the crystal's.", "An elastically stable crystal can still have unstable vibrations.", "The remaining notes are on the crystal's structure and ground state.", "A measured crystal that otherwise matches it is reported with a distortion to a lower symmetry, which the calculated one lacks.", "In our tests on thirteen oxides of pentavalent V, the gap in r²SCAN was from 13% narrower than the measured one to 30% wider, and more often wider."], "caution": "Some of these results are doubtful; see the notes after them.", "structure": {"cell": {"a": 9.265, "b": 3.478, "c": 6.632, "beta": 110.34}, "sites": [["Zn", "2a", 0, 0, 0], ["V", "4i", 0.1959, 0, 0.6607], ["O", "4i", 0.0379, 0, 0.7276], ["O", "4i", 0.3059, 0, 0.4325], ["O", "4i", 0.3458, 0, 0.8888]], "relaxed_in": "r²SCAN", "starting_structure": "a calculated one from the Materials Project"}, "values": {"bulk_modulus_GPa": 60.8, "shear_modulus_GPa": 37.5, "young_modulus_GPa": 93.2, "poisson_ratio": 0.24, "elastically_stable": true, "elastic_constants_GPa": {"C11": 138, "C12": 83.2, "C13": 30.0, "C22": 231, "C23": 79.3, "C33": 86.8, "C44": 49.3, "C55": 45.5, "C66": 52.3, "C15": -20.1, "C25": -53.0, "C35": -49.8, "C46": -9.4}, "density_g_per_cm3": 4.36, "hydrostatic_bulk_modulus_GPa": 28.2, "bulk_modulus_bounds_GPa": [28.2, 93.4], "shear_modulus_bounds_GPa": [28.0, 47.0], "universal_anisotropy_index": 5.7, "bulk_over_shear_modulus": 1.62, "young_moduli_along_x_y_z_GPa": [108, 132, 29.6], "linear_compressibilities_along_x_y_z_per_TPa": [5.87, 0.13, 29.4], "longitudinal_sound_speed_km_per_s": 5.04, "transverse_sound_speed_km_per_s": 2.93, "mean_sound_speed_km_per_s": 3.25, "debye_temperature_K": 433, "minimum_lattice_thermal_conductivity_W_per_m_K": 1.2}, "measured": ["Measured: bulk modulus 129 GPa (monoclinic ambient phase, 300 K, high-pressure synchrotron powder XRD).", "Measured on ZnV2O6 (C2): density 4350 kg/m³.", "Measured on ZnV2O6 (C2): density 4.38 g/cm³ (single crystal, X-ray density)."], "ground_state": {"method": "r²SCAN", "program": "dft", "energy_above_hull_meV_per_atom": 4, "magnetic_order": "none"}, "notes_on_the_results": {"notes": ["The crystal is so anisotropic that its polycrystal's moduli are only a rough guide."]}, "run_times": {"this_property": ["r²SCAN relaxation in a fixed cell for the elastic constants, 9 runs (9 atoms, 200 k-points): from 7 s (1 step) to 32 s (6 steps) on 16 vCPUs (AMD EPYC), summing to 2.3 min."]}}